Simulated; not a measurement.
{"material": "AlN with Y on 16.7% of the cation sites, as a (0001) film at 0% biaxial strain", "series": ["AlN with 8 X on cation sites, in a cell of 48 formula units, as a film at 0% strain: the element X changes", "AlN with n Y on cation sites, in a cell of 48 formula units, as a film at 0% strain: the number n changes", "Wurtzites with 8 Y on cation sites, in a cell of 48 formula units, as a film at 0% strain: the host changes", "AlN with 8 Y on cation sites, in a cell of 48 formula units, as a film: the strain changes"], "method": "Plane-wave PAW DFT in our DFT code, with static nuclei, in a neutral periodic cell of 48 formula units, Al40Y8N48. Structures were searched with the learned potential PET-MAD, which also proposed the steps, and relaxed on r²SCAN+rVV10's forces at the k-point (¼, ¼, ¼). Values in r²SCAN, PBEsol and LDA are each relaxed again in that functional, on its own lattice, and HSE06's are single points on the r²SCAN+rVV10 structures. Energies, gaps and charges are taken on four k-points that include Γ, after a search for lower electronic states, which also tries spin in the main method, and in the others if the gap is narrow. A gap is between the last filled and the first empty level there, a defect's included. The smooth cutoff is centred at 570 eV, or 510 eV in HSE06. The film is a bulk cell with no surfaces, whose plane is held at this strain from the same composition's stress-free wurtzite phase (positive is tensile). Its height is free. The cations are in one fixed quasi-random arrangement. Coordinations are Hoppe's effective ones, with their weighted bond lengths. The dopants' and vacancies' sites aren't searched again in the reversed state, so it can differ in energy. Uniform reversal is a climbing elastic band on which the columns of atoms along c are held in step. The atoms are otherwise free. A barrier is its top over the starting state. That top wasn't tested for a second unstable direction, so a lower way may lie beside it. The polarisation is half the charge that a reversal moves along c, by Berry phases. Those phases, and the images' and the reversed state's energies, are at (¼, ¼, ¼). The steepest slope is the field along c at which the band's own path would run downhill throughout. Nothing is relaxed in a field, so it only estimates the intrinsic coercive field. Real films switch by nuclei and moving walls, at lower fields. The free path holds no atoms, and its barrier depends on the cell's size. It was searched with PET-MAD, on which its way between the saddles rests. The other methods have only the saddle that is highest in the main one.", "known_errors": ["The checks against measurements give mean differences, for r²SCAN+rVV10 unless another method is named. Our marks were set beforehand. A value's is in brackets, and changes between compositions or stresses have to be within 50% of their size, with 80% going the right way.", "The polarisation, against the remanent one of AlScN, AlBN, AlYN, AlGdN, GaScN and ZnMgO films: 7% off on 15 values (mark 10%); the changes are 37% off; 6 of 6 go the right way. This met our marks.", "The steepest slope of a uniform reversal's energy against its polarisation, in stress-free cells, against alloy films' coercive fields: 4.0 times as large on 9 values (mark 50%). This missed our marks. In clamped AlScN it's 6 times. Films switch by nuclei and moving walls.", "That slope's relative changes, against those of coercive fields: the changes are 39% off; 12 of 14 go the right way. This met our marks.", "Barriers have no measured values. Other dopants weren't checked, nor the effects of vacancies.", "VASP's r²SCAN+rVV10 differs by 1% on 6 barriers (of 228 meV per formula unit on average).", "In undoped crystals, on 24 barriers (of 409 meV per formula unit on average), the differences from the RPA are 3% for r²SCAN+rVV10, 4% for r²SCAN, 8% for PBEsol, 4% for LDA and 2% for HSE06.", "The free path is searched twice, the second time harder, and the lower sound one is kept. ", "Our DFT code warns that the Berry phases' mesh is coarse, but 2×2×4 k-points changed 7 polarisations by 0.2% at most.", "Another quasi-random arrangement of the dopants changed 12 uniform barriers by 4% on average, and 19 meV per formula unit at most."], "starting_state": {"r²SCAN+rVV10": {"a_A": 3.224, "c_A": 5.074, "c_over_a": 1.574, "mean_u": 0.3868, "least_and_most_buckling_of_a_column_A": [0.19, 0.69], "volume_per_cation_site_A3": 22.84, "by_element": {"Al": {"coordination": 4.0, "bond_A": 1.907, "bader_charge_e": 2.49}, "Y": {"coordination": 4.0, "bond_A": 2.208, "bader_charge_e": 1.97}, "N": {"coordination": 3.7, "bond_A": 1.924, "bader_charge_e": -2.4}}, "mean_stress_in_the_plane_GPa": 0.0}, "gap_eV": {"r²SCAN+rVV10": 3.88, "HSE06": 4.65}}, "uniform_reversal": {"by the layered hexagonal structure": {"motion": "Each buckled layer flattens, and buckles the other way.", "barrier_meV_per_formula_unit": {"r²SCAN+rVV10": 399.2, "r²SCAN": 402.1, "PBEsol": 355.3, "LDA": 364.3, "HSE06": 390.7}, "polarisation_uC_per_cm2": {"r²SCAN+rVV10": 120.2, "r²SCAN": 120.1, "PBEsol": 119.0, "LDA": 120.7}, "steepest_slope_as_a_field_there_and_back_MV_per_cm": {"r²SCAN+rVV10": [33.7, 33.2], "r²SCAN": [34.0, 33.4], "PBEsol": [30.2, 29.8], "LDA": [31.3, 30.9]}, "reversed_state's_energy_meV_per_formula_unit": {"r²SCAN+rVV10": 5.3, "r²SCAN": 5.1, "PBEsol": 4.5, "LDA": 4.8}, "r²SCAN+rVV10": {"anions'_mean_travel_against_the_cations_A": 1.149, "effective_charge_of_an_anion_over_that_travel_e": -2.98, "images": {"charge_switched_uC_per_cm2": [0.0, 5.6, 16.5, 35.3, 60.5, 89.5, 120.3, 149.5, 177.8, 203.0, 222.3, 234.2, 240.4], "energy_meV_per_formula_unit": [0.0, 12.7, 57.8, 143.8, 259.4, 360.0, 399.1, 364.0, 270.4, 157.7, 69.7, 20.0, 5.3], "largest_force_left_eV_per_A": 0.03}}, "top": {"r²SCAN+rVV10": {"a_A": 3.224, "c_A": 4.668, "c_over_a": 1.448, "mean_u": 0.5, "least_and_most_buckling_of_a_column_A": [-0.02, 0.01], "volume_per_cation_site_A3": 21.01, "by_element": {"Al": {"coordination": 3.4, "bond_A": 1.838, "bader_charge_e": 2.51}, "Y": {"coordination": 4.4, "bond_A": 2.169, "bader_charge_e": 1.95}, "N": {"coordination": 3.1, "bond_A": 1.853, "bader_charge_e": -2.42}}, "mean_stress_in_the_plane_GPa": -24.9}, "gap_eV": {"r²SCAN+rVV10": 2.59, "HSE06": 3.28}}}}, "lowest_free_path_found": {"search": "PET-MAD relaxed 10 paths, towards 1 reversed state. The one that was kept, by its r²SCAN+rVV10 top, began as the route by the layered hexagonal structure, taken by single columns. It has 19 high summits in PET-MAD, of which r²SCAN+rVV10 refined 2.", "barrier_meV_per_formula_unit": {"r²SCAN+rVV10": 60.7, "r²SCAN": 56.4, "PBEsol": 61.3, "LDA": 64.3, "HSE06": 56.1}, "r²SCAN+rVV10": {"barrier_eV_per_cell": 2.91, "barrier_over_the_lowest_uniform_one": 0.15, "columns_at_the_top": {"under a fifth of the way": 11, "on their way": 1, "over four fifths of the way": 12}}, "top": {"r²SCAN+rVV10": {"a_A": 3.224, "c_A": 5.17, "c_over_a": 1.604, "mean_u": 0.5025, "least_and_most_buckling_of_a_column_A": [-0.72, 0.71], "volume_per_cation_site_A3": 23.27, "by_element": {"Al": {"coordination": 3.9, "bond_A": 1.897, "bader_charge_e": 2.49}, "Y": {"coordination": 4.1, "bond_A": 2.221, "bader_charge_e": 1.99}, "N": {"coordination": 3.6, "bond_A": 1.912, "bader_charge_e": -2.41}}, "mean_stress_in_the_plane_GPa": -0.6}, "gap_eV": {"r²SCAN+rVV10": 3.42, "HSE06": 4.13}}}, "changes": {"from": "AlN with Y on 16.7% of the cation sites, stress-free", "the barrier to uniform reversal by the layered hexagonal structure, in meV per formula unit": {"r²SCAN+rVV10": 161.8, "r²SCAN": 156.2, "PBEsol": 164.2, "LDA": 172.2, "HSE06": 160.6, "methods_agree_on_the_sign": "yes"}, "the barrier on the lowest free path found, in meV per formula unit": {"r²SCAN+rVV10": -2.0, "r²SCAN": -3.6, "PBEsol": 0.5, "LDA": 1.2, "HSE06": -3.1, "methods_agree_on_the_sign": "too close to tell"}, "the polarisation that reverses by the layered hexagonal structure, in μC/cm²": {"r²SCAN+rVV10": 0.2, "r²SCAN": 0.2, "PBEsol": 0.1, "LDA": 0.1, "methods_agree_on_the_sign": "too close to tell"}}, "r²SCAN+rVV10_structure_at_the_top_by_the_layered_hexagonal_structure": {"cell_A": [[9.672, 0.0, 0.0], [0.0, 11.168, 0.0], [0.0, 0.0, 9.336]], "fractional_positions": {"Al": "0.9974 0.0043 0.9663; 0.1589 0.2442 0.9667; 0.9969 0.1629 0.2221; 0.1694 0.4080 0.1962; 0.9928 0.0005 0.4783; 0.1533 0.2488 0.4748; 0.9926 0.1672 0.7224; 0.1607 0.4040 0.7405; 0.0071 0.5023 0.9501; 0.1567 0.7593 0.9682; 0.0050 0.6770 0.2086; 0.1615 0.9300 0.1994; 0.9988 0.5053 0.4984; 0.1535 0.7544 0.4718; 0.9938 0.6701 0.7360; 0.1566 0.9259 0.7414; 0.3295 0.0038 0.9696; 0.5025 0.2479 0.9845; 0.3268 0.1747 0.2046; 0.5102 0.3997 0.2149; 0.5065 0.2439 0.4575; 0.3279 0.1643 0.7378; 0.3364 0.4892 0.9678; 0.4937 0.7495 0.9631; 0.4940 0.9290 0.2241; 0.5001 0.7535 0.4818; 0.5010 0.9229 0.7194; 0.8338 0.2556 0.9675; 0.6711 0.1597 0.2378; 0.6720 0.9958 0.4749; 0.8343 0.2510 0.4793; 0.6713 0.1594 0.7058; 0.8417 0.4190 0.7240; 0.6737 0.5016 0.9697; 0.8359 0.7475 0.9639; 0.8415 0.9191 0.2363; 0.6775 0.5026 0.4746; 0.8371 0.7496 0.4845; 0.6734 0.6739 0.7242; 0.8378 0.9155 0.7107", "Y": "0.3242 0.0088 0.4725; 0.5194 0.4006 0.7242; 0.3157 0.6581 0.2171; 0.3287 0.4781 0.4656; 0.3236 0.6685 0.7219; 0.6709 0.9989 0.9717; 0.8581 0.4195 0.2257; 0.6636 0.6756 0.2224", "N": "0.9984 0.0053 0.2210; 0.1549 0.2465 0.2027; 0.9968 0.1626 0.4818; 0.1327 0.4029 0.4746; 0.9936 0.0054 0.7237; 0.1606 0.2408 0.7387; 0.9902 0.1673 0.9630; 0.1661 0.4108 0.9629; 0.0456 0.5236 0.2177; 0.1481 0.7731 0.1911; 0.0000 0.6653 0.4853; 0.1414 0.9103 0.4721; 0.0066 0.5017 0.7309; 0.1407 0.7674 0.7490; 0.9954 0.6640 0.9595; 0.1638 0.9295 0.9693; 0.3286 0.0104 0.2148; 0.5039 0.2360 0.2200; 0.3279 0.2020 0.4644; 0.5349 0.4027 0.4653; 0.3263 0.9999 0.7276; 0.5001 0.2141 0.7201; 0.3328 0.1702 0.9774; 0.5059 0.4126 0.9715; 0.3411 0.4624 0.2114; 0.4829 0.7736 0.2235; 0.3245 0.6815 0.4736; 0.5140 0.9139 0.4819; 0.3217 0.4782 0.7233; 0.5164 0.7602 0.7214; 0.3290 0.6587 0.9694; 0.4775 0.9097 0.9617; 0.6688 0.9953 0.2299; 0.8339 0.2332 0.2377; 0.6703 0.1605 0.4706; 0.8382 0.4207 0.4830; 0.6742 0.9972 0.7165; 0.8287 0.2541 0.7087; 0.6710 0.1869 0.9728; 0.8446 0.4183 0.9664; 0.6593 0.4889 0.2034; 0.8540 0.7602 0.2376; 0.6656 0.6659 0.4791; 0.8338 0.9154 0.4755; 0.6949 0.5154 0.7404; 0.8346 0.7536 0.7107; 0.6660 0.6729 0.9671; 0.8571 0.9033 0.9716"}}, "run_times": ["one route's r²SCAN+rVV10 relaxations and elastic bands in our DFT code, with starts and steps from PET-MAD (96 atoms): 654 s on 8 vCPUs (Intel Xeon).", "a search for paths with PET-MAD, and its r²SCAN+rVV10 saddles in our DFT code, 2 runs (96 atoms): 3,247 to 5,348 s each on 16 vCPUs (AMD EPYC, Intel Xeon).", "r²SCAN+rVV10 single points in our DFT code, with a search for lower electronic states and Bader charges (96 atoms): 564 s on 8 vCPUs (AMD EPYC).", "the phases, bands and saddle relaxed again in r²SCAN, in our DFT code, with steps from PET-MAD (96 atoms): 1,104 s on 8 vCPUs (Intel Xeon).", "r²SCAN single points in our DFT code, with a search for lower electronic states (96 atoms): 154 s on 8 vCPUs (AMD EPYC).", "the phases, bands and saddle relaxed again in PBEsol, in our DFT code, with steps from PET-MAD (96 atoms): 380 s on 8 vCPUs (AMD EPYC).", "PBEsol single points in our DFT code, with a search for lower electronic states (96 atoms): 83 s on 8 vCPUs (Intel Xeon).", "the phases, bands and saddle relaxed again in LDA, in our DFT code, with steps from PET-MAD (96 atoms): 690 s on 8 vCPUs (Intel Xeon).", "LDA single points in our DFT code, with a search for lower electronic states (96 atoms): 48 s on 8 vCPUs (Intel Xeon).", "HSE06 single points in our DFT code, with a search for lower electronic states (96 atoms): 23 s on one H100.", "r²SCAN+rVV10 single points in our DFT code, with a search for lower electronic states and Berry phases (96 atoms): 674 s on 8 vCPUs (Intel Xeon).", "r²SCAN single points in our DFT code, with a search for lower electronic states and Berry phases (96 atoms): 422 s on 8 vCPUs (AMD EPYC).", "PBEsol single points in our DFT code, with a search for lower electronic states and Berry phases (96 atoms): 200 s on 8 vCPUs (Intel Xeon).", "LDA single points in our DFT code, with a search for lower electronic states and Berry phases (96 atoms): 192 s on 8 vCPUs (Intel Xeon)."]}